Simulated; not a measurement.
{"formula": "Ga3AlCl6", "space_group": "Cmc2_1", "property": "orbital make-up of the electronic states", "method": {"name": "r²SCAN+rVV10, with Löwdin's projections of the states", "program": "our DFT code", "known_error": "In our tests on 61 crystals, our DFT code and VASP agreed within 0.05 eV on a centre and 1 point on a share nine times in ten, but another choice of orbitals often changes a share by 10 to 60% of itself, and typically moves a centre by 0.1 eV, or by 0.3 for an early metal's d and 0.7 for a metal's p."}, "notes": ["Our DFT code projects the states on free atoms' orbitals, made orthogonal by Löwdin's method, and our own script averages over energy, so counts and shares are approximate.", "A shell's centre is the mean energy of the middle 80% of its filled states, over all its element's atoms, and its marks are the means around their 10% and 90% points. Its count includes its share of the bonds, so a formally empty shell has one too.", "Energies are from the valence-band top, and states are counted down to −17 eV. A shell may have gaps between its marks, so its centre is a mean and needn't be a level. Weight in a distant band can pull a mark far out, and the centre too.", "The shares of the highest filled and the lowest empty state are means over any states that are degenerate with them. Those within 0.3 eV can differ, since a flatter band nearby can outweigh that state.", "The rest of the states lies in shells that aren't named, such as most elements' outer s, or in no orbital, as between the atoms.", "The remaining notes are on the crystal's structure and ground state.", "The gap of a halide in r²SCAN+rVV10 is typically 25 to 35% too narrow, by our tests."], "caution": "The crystal's structure or ground state is in some doubt; see the notes after the results.", "structure": {"cell": {"a": 10.66, "b": 15.321, "c": 6.853}, "sites": [["Ga", "4a", 0, 0.0887, 0], ["Ga", "8b", 0.1771, 0.4151, 0.0471], ["Al", "4a", 0, 0.2799, 0.5796], ["Cl", "4a", 0, 0.2389, 0.2829], ["Cl", "4a", 0, 0.4211, 0.5808], ["Cl", "8b", 0.1637, 0.2349, 0.7317], ["Cl", "8b", 0.1807, 0.0213, 0.2722]], "relaxed_in": "r²SCAN+rVV10", "starting_structure": "a calculated one from the Alexandria database"}, "values": {"filled_shells": {"Ga 4s": {"electrons_per_atom": 1.9, "centre_eV": -2.52, "lower_mark_eV": -5.2, "upper_mark_eV": -0.2}, "Ga 4p": {"electrons_per_atom": 0.8, "centre_eV": null, "lower_mark_eV": null, "upper_mark_eV": -0.7}, "Al 3p": {"electrons_per_atom": 1.5, "centre_eV": null, "lower_mark_eV": null, "upper_mark_eV": -3.3}, "Cl 3p": {"electrons_per_atom": 5.4, "centre_eV": -2.81, "lower_mark_eV": -4.7, "upper_mark_eV": -1.3}}, "shares_within_0.3_eV_of_the_valence_band_top_percent": {"Ga 4s": 50, "Cl 3p": 43, "Ga 4p": 6, "the rest": 1}, "shares_within_0.3_eV_of_the_conduction_band_bottom_percent": {"Ga 4p": 76, "Cl 3p": 5, "Ga 4s": 4, "Al 3p": 2, "the rest": 13}, "shares_of_the_highest_filled_state_percent": {"Ga 4s": 49, "Cl 3p": 43, "Ga 4p": 6, "Al 3p": 1, "the rest": 1}, "shares_of_the_lowest_empty_state_percent": {"Ga 4p": 77, "Ga 4s": 6, "Cl 3p": 3, "Al 3p": 2, "the rest": 13}}, "ground_state": {"method": "r²SCAN+rVV10", "program": "our DFT code", "energy_above_hull_meV_per_atom": 117, "magnetic_order": "none"}, "notes_on_the_results": {"notes": ["Part of Ga 4p lies far down, among the s bands, which pull its lower mark down to −15.0 eV, and can pull its centre too, which comes out at −4.58 eV, so neither is given as a value.", "Part of Al 3p lies far down, among the s bands, which pull its lower mark down to −15.2 eV, and can pull its centre too, which comes out at −8.50 eV, so neither is given as a value.", "The remaining notes are on the crystal's structure and ground state.", "The crystal's relaxation moved far from the starting structure."]}, "run_times": {"this_property": ["Our DFT code, r²SCAN+rVV10 single point with density of states (20 atoms, 36 k-points, 392-point k-mesh for the density of states): 2.2 min on 16 vCPUs (Intel Xeon)."]}}